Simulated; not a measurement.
{"formula": "Ba5In2P6", "space_group": "Pbam", "property": "spin–orbit splittings at the band edges", "method": {"name": "r²SCAN with spin–orbit coupling", "program": "dft", "known_error": "In our tests on 11 semiconductors with no atom heavier than tellurium, r²SCAN's split-off energies were typically 5% under the measured ones (in Carrier and Wei, arXiv:cond-mat/0403409), while its gaps are usually too narrow, and its spin splittings have had only one test against measurement (Sakano et al., arXiv:1205.3005)."}, "notes": ["The bands, and so the gap, were made self-consistent with spin–orbit coupling, with no atom moved.", "The crystal has an inversion, which with time reversal keeps every level twofold, so no band's spins are split.", "Coordinates of k are in the reciprocal axes of the conventional cell."], "caution": "The crystal's structure or ground state is in some doubt; see the notes after the results.", "structure": {"cell": {"a": 12.493, "b": 14.143, "c": 4.399}, "sites": [["Ba", "2a", 0, 0, 0], ["Ba", "4g", 0.0818, 0.2588, 0], ["Ba", "4g", 0.1766, 0.5121, 0], ["In", "4h", 0.1773, 0.7132, 0.5], ["P", "4g", 0.1622, 0.8121, 0], ["P", "4h", 0.0088, 0.4208, 0.5], ["P", "4h", 0.158, 0.1041, 0.5]], "relaxed_in": "r²SCAN+rVV10", "starting_structure": "a guess, made by putting other elements into another crystal's structure, and relaxing or resizing it with learned potentials"}, "values": {"r²SCAN_gap_without_the_coupling_eV": 0.35, "r²SCAN_gap_with_the_coupling_eV": 0.35, "valence_top_at": "near k = (0, 0.42, 0)", "conduction_bottom_at": "near k = (0, 0.33, 0)", "valence_spin_splitting_meV": 0, "valence_spin_splitting_coefficient_α_eV_Å": 0, "conduction_spin_splitting_meV": 0, "conduction_spin_splitting_coefficient_α_eV_Å": 0}, "ground_state": {"method": "r²SCAN+rVV10", "program": "dft", "energy_above_hull_meV_per_atom": 17, "magnetic_order": "none"}, "notes_on_the_results": {"notes": ["Without the coupling, neither edge is a threefold level that lies clear of the other bands, so no split-off energy is given.", "The remaining notes are on the crystal's structure and ground state.", "In r²SCAN+rVV10, a gap as narrow as this crystal's is often half the real one, or less."]}, "run_times": {"this_property": ["r²SCAN single point (26 atoms, 12 k-points): 19 s on 4 vCPUs (AMD EPYC).", "r²SCAN single point (26 atoms, 48 k-points): 16 s on 16 vCPUs (Intel Xeon).", "r²SCAN single point with band energies, 3 runs (26 atoms, 32 k-points): from 12 s (bands at 7 k-points) to 29 s (bands at 70 k-points) on 16 vCPUs (AMD EPYC), summing to 58 s.", "r²SCAN+SOC single point with band energies (26 atoms, 20 k-points, with a search for the band edges over many further k-points): 47 s on 16 vCPUs (AMD EPYC).", "Together these used 34 vCPU-minutes."]}}